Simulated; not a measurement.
{"formula": "Ca12Al14O33", "space_group": "I-4", "property": "the gap in a hybrid whose exact exchange follows the crystal's screening at every distance", "method": {"name": "a range-separated dielectric-dependent hybrid, starting from the crystal as relaxed in r²SCAN", "program": "dft", "run_in": "DD-RSH-CAM", "in_general": "DD-RSH-CAM (Chen et al., 2018, Phys. Rev. Materials 2, 073803) has full exact exchange at short range, and at long range a share 1/ε∞, by r²SCAN. Elements beyond Ni bring spin–orbit coupling, except beside some lanthanides. Zero-point motion is omitted. On 37 semiconductors without O or Cu, at measured cells, its mean error was 0.16 eV, and plain HSE06's 0.22. Many oxides' gaps are 0.5 to 1 eV too wide. The DFT code gives the permittivity, the screening and the levels. Our own scripts fit the range, and find the band edges, taking levels between the k-mesh's points from a like hybrid of shorter range.", "caveats": ["The real crystal has an extra oxide ion in a sixth of its cages, at random. This is an ordered model of it."]}, "notes": ["The DFT code calculated the crystal as relaxed in r²SCAN, with no atom moved, and made its orbitals self-consistent in the dielectric-dependent hybrid DD-RSH-CAM. Here its share of exact exchange falls from 100% at short range to 37.3% at long range, and the rest is PBE's. The share is half way down when two electrons are 0.36 Å apart."], "values": {"band_gap_by_DD-RSH-CAM_in_eV": 5.17, "excess_of_the_least_direct_gap_over_the_band_gap_by_DD-RSH-CAM_in_eV": 0, "electronic_permittivity_by_r²SCAN": 2.68, "inverse_range_of_the_screening_in_Å⁻¹": 1.32}, "structure": {"cell": {"a": 12.002, "c": 11.903}, "sites": [["Ca", "4e", 0, 0, 0.3213], ["Ca", "4f", 0, 0.5, 0.5144], ["Ca", "8g", 0.1113, 0.2468, 0.1227], ["Ca", "8g", 0.1352, 0.7543, 0.6232], ["Al", "2a", 0, 0, 0], ["Al", "2c", 0, 0.5, 0.25], ["Al", "8g", 0.0165, 0.7692, 0.8567], ["Al", "8g", 0.0181, 0.7304, 0.3925], ["Al", "8g", 0.1259, 0.2504, 0.6256], ["O", "2b", 0, 0, 0.5], ["O", "8g", 0.0353, 0.192, 0.7232], ["O", "8g", 0.0373, 0.308, 0.5249], ["O", "8g", 0.058, 0.5972, 0.3411], ["O", "8g", 0.0594, 0.8932, 0.9207], ["O", "8g", 0.0675, 0.3181, 0.9364], ["O", "8g", 0.0691, 0.1938, 0.3068], ["O", "8g", 0.1473, 0.7114, 0.816], ["O", "8g", 0.1534, 0.7797, 0.4273]], "relaxed_in": "r²SCAN", "starting_structure": "a calculated one from the Alexandria database"}, "notes_on_the_results": {"notes": ["The share at long range is the inverse of the electronic permittivity, which by perturbation theory in r²SCAN is 2.68, the mean of the principal values 2.67, 2.67 and 2.70.", "The inverse range, μ = 1.32 Å⁻¹, is fitted to the screening, as calculated at 1960 wavevectors in the random-phase approximation on r²SCAN's bands.", "Band gap in DD-RSH-CAM, without spin–orbit coupling: 5.17 eV, direct, at Γ."]}, "run_times": {"this_calculation": ["r²SCAN DFPT permittivity and Born charges with their ground state (59 atoms, 3×3×3 k-mesh, further k-points of its own for the field's response): 1.9 min on 16 vCPUs (Intel Xeon).", "RPA@r²SCAN dielectric matrix at one q-point with its ground state (59 atoms, 1 k-point, 3,576 empty bands, 100 eV screening cutoff): 2.5 min on 16 vCPUs (AMD EPYC).", "DD-RSH-CAM single point (59 atoms, 16 k-points): 3.5 min on 32 vCPUs (AMD EPYC).", "DD-RSH-CAM's screened stand-in single point with band energies (59 atoms, 16 k-points, bands at 2 k-points): 5.2 min on 32 vCPUs (AMD EPYC).", "Together these used 5.8 vCPU-hours."]}}